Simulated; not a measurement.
{"formula": "Ca4GeN4", "space_group": "P2_1/c", "property": "surface energy and band edges", "of": {"face": "(1 0 0)", "termination": "Ca, with N at 0.15 Å beneath it as cut"}, "method": {"name": "r²SCAN on a slab, with HSE06 for the band edges that are marked so", "program": "dft", "known_error": "In our tests on ten faces, ionisation energies were on average 0.4 eV off in HSE06 and 0.8 in r²SCAN, and up to 1.1 and 1.7 too low (MgO), and seven faces' affinities 0.3 and 0.4 eV off on average, and up to 0.9 and 1.2; the surface energy is untested."}, "notes": ["The band edges are the crystal's own, and leave out the face's states in the gap.", "The cut breaks 17.9 Ca–N (2.40 to 2.50 Å) bonds per nm², for the two new faces together.", "The slab is bare and stoichiometric. A learned potential (PET-OMat) chose its cut and starting positions, from which r²SCAN relaxed it, with its middle held. A reconstruction may have been missed.", "The remaining notes are on the crystal's structure and ground state.", "The gap in r²SCAN is typically 20 to 30% too narrow, by our tests."], "caution": "Some of these results are doubtful; see the notes after them.", "structure": {"cell": {"a": 9.232, "b": 6.027, "c": 11.107, "beta": 116.35}, "sites": [["Ca", "4e", 0.0476, 0.0766, 0.3793], ["Ca", "4e", 0.155, 0.0837, 0.1547], ["Ca", "4e", 0.3533, 0.656, 0.2303], ["Ca", "4e", 0.4222, 0.2443, 0.4557], ["Ge", "4e", 0.2304, 0.6405, 0.4473], ["N", "4e", 0.0884, 0.7466, 0.5144], ["N", "4e", 0.1643, 0.0846, 0.8135], ["N", "4e", 0.3024, 0.612, 0.8839], ["N", "4e", 0.4036, 0.5188, 0.6096]], "relaxed_in": "r²SCAN", "starting_structure": "a measured one from the Crystallography Open Database", "slab": {"atoms": 108, "thickness_A": 24.8, "surface_cell": {"a": 6.03, "b": 11.11, "gamma": 90.0}}}, "values": {"surface_energy_J_per_m2": 1.18, "ionisation_energy_eV": 2.96, "electron_affinity_eV": 1.12, "ionisation_energy_hse06_eV": 3.32, "electron_affinity_hse06_eV": 0.86, "gap_at_face_eV": 1.28, "filled_surface_states_above_valence_top_eV": 0.2, "empty_surface_states_below_conduction_bottom_eV": 0.36, "tensile_surface_stress_averaged_over_directions_N_per_m": 1.0, "outer_atoms_move_out_from_slab_middle_A": {"Ca": -0.02}}, "ground_state": {"method": "r²SCAN", "program": "dft", "energy_above_hull_meV_per_atom": 0, "magnetic_order": "none"}, "notes_on_the_results": {"notes": ["The lowest of the face's empty states lies only 1.48 eV under the vacuum level, and so may reach well outside the face."]}, "run_times": {"this_property": ["The learned potential PET-OMat, first guess at the structure, which DFT may not use (36 atoms): 10 s on 4 vCPUs (AMD EPYC).", "The learned potential PET-OMat, screening and relaxations of candidate slabs, 4 runs: from 42 s (at most 128 atoms, 1 face) to 12 min (at most 128 atoms, 13 faces) on 16 vCPUs (AMD EPYC), summing to 19 min.", "r²SCAN relaxation in a fixed cell, 6 runs (6 k-points, cell with vacuum): from 35 s (72 atoms, 5 steps) to 65 s (108 atoms, 5 steps) on 16 vCPUs (AMD EPYC), summing to 5.1 min.", "r²SCAN single point, 10 runs: from 15 s (36 atoms, 36 k-points) to 86 s (108 atoms, 12 k-points, cell with vacuum) on 16 vCPUs (AMD EPYC), summing to 6.9 min.", "r²SCAN single point, 2 runs (36 atoms, 24 k-points): 28 s each on 4 vCPUs (AMD EPYC).", "r²SCAN single point with band energies, 3 runs (108 atoms, bands at 14 k-points, cell with vacuum): from 2.1 min (8 k-points) to 2.9 min (12 k-points) on 16 vCPUs (AMD EPYC), summing to 7.4 min.", "r²SCAN single point with band energies, 2 runs (36 atoms, bands at 1 k-point): 19 s (18 k-points) and 22 s (16 k-points) on 4 vCPUs (AMD EPYC).", "HSE06 single point (36 atoms, 16 k-points): 27 s on 32 vCPUs (AMD EPYC).", "HSE06 single point, 3 runs (72 atoms, 4 k-points, cell with vacuum): 96 s to 2.2 min each on 16 vCPUs (AMD EPYC), summing to 5.8 min.", "Together these used 12 vCPU-hours.", "These runs were for 3 cuts of its faces together."]}}